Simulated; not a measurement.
{"formula": "La3AgZn2", "space_group": "P4/mmm", "property": "Bader charges", "method": {"name": "r²SCAN, with Bader's analysis of the density", "program": "our DFT code", "known_error": "In our tests on over 100 crystals, our DFT code's and VASP's mean charges of an element differed by 0.01 e in the median, and by about 0.3 e at most, in perchlorates, where our DFT code's match a calculation with all the electrons."}, "notes": ["Sites are numbered by element in the order of the structure's list, and are given only where an element's atoms differ by 0.05 e or more.", "A Bader charge is not an oxidation state: in a salt it's usually smaller, and in an alloy it also counts how the atoms share the space.", "Our own script averages the atoms' charges, and gives any maximum of the density on a bond between two like atoms of a non-metal or metalloid to those atoms.", "Electrons between the atoms, as in an electride, count as an atom's unless the density has a maximum there."], "caution": "The crystal's structure or ground state is in some doubt; see the notes after the results.", "structure": {"cell": {"a": 3.789, "c": 11.225}, "sites": [["La", "1a", 0, 0, 0], ["La", "2g", 0, 0, 0.3249], ["Ag", "1d", 0.5, 0.5, 0.5], ["Zn", "2h", 0.5, 0.5, 0.1611]], "relaxed_in": "r²SCAN", "starting_structure": "a calculated one from the Alexandria database"}, "values": {"mean_charges_e": {"La": 1.16, "Ag": -1.22, "Zn": -1.13}, "charges_of_unlike_sites_e": {"La1": 1.11, "La2": 1.19}, "mean_basin_volumes_Å3": {"La": 25.6, "Ag": 30.6, "Zn": 26.9}}, "ground_state": {"method": "r²SCAN", "program": "our DFT code", "energy_above_hull_meV_per_atom": 0, "magnetic_order": "ferromagnetic", "kind_of_order_is_decided_in_this_method": false}, "notes_on_the_results": {"notes": ["The remaining notes are on the crystal's structure and ground state.", "The magnetic order is undecided, since the lowest states are too close to rank with confidence. DFT often gives a metal weak moments that the real one lacks, so this one's may not be real."]}, "run_times": {"this_property": ["Our DFT code, r²SCAN single point with Bader charges (6 atoms, 588 k-points, spin-polarised): 84 s on 4 vCPUs (AMD EPYC)."]}}